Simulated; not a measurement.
{"formula": "Hf2CrIr", "space_group": "Fm-3m", "property": "magnetocrystalline anisotropy and orbital moments", "method": {"name": "r²SCAN with spin–orbit coupling, by second variation with a local stand-in for r²SCAN's exchange–correlation kernel in the spins' response", "program": "dft", "known_error": "We haven't tested its orbital moments against measurements."}, "notes": ["Orbital moments are means over a site's atoms, within atomic spheres, in second variation, and positive where parallel to the atom's spin.", "The finest k-mesh has 512 points, with 50 empty bands and a smearing of 0.1 eV.", "The remaining notes are on the crystal's structure and ground state.", "r²SCAN puts the magnetic metals Cr, Fe and Co too low in energy beside many of their compounds, so one that has been made can seem unstable, most of all where that element is among its competing phases.", "r²SCAN can give a metal moments that are too large, or that the real one lacks, and can choose the wrong order."], "structure": {"cell": {"a": 6.461}, "sites": [["Hf", "8c", 0.25, 0.25, 0.25], ["Cr", "4a", 0, 0, 0], ["Ir", "4b", 0.5, 0.5, 0.5]], "relaxed_in": "r²SCAN", "starting_structure": "a calculated one from the Alexandria database"}, "values": {"anisotropy_constant_MJ_per_m3": null, "spin_magnetisation_T": 0.15, "orbital_moments_μB": {"spins along a": {"Hf": -0.021, "Ir": 0.016}}}, "ground_state": {"method": "r²SCAN", "program": "dft", "energy_above_hull_meV_per_atom": 132, "magnetic_order": "ferromagnetic"}, "notes_on_the_results": {"notes": ["Spin–orbit coupling is added to the collinear state by second variation. In r²SCAN the spin moments within atomic spheres are Hf −0.16, Cr 1.34 μB.", "The crystal and its order are cubic, so to second order in the coupling no direction is favoured. The fourth-order constant that is left isn't calculated. In a metal it is usually some hundredths of a MJ/m³, but can be much more where an atom has a large orbital moment."]}, "run_times": {"this_property": ["r²SCAN single point with force-theorem magnetic anisotropy (4 atoms, 8×8×8 k-mesh, spin-polarised): 39 s on 4 vCPUs (Intel Xeon)."]}}